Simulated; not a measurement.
{"formula": "YAu4Sb", "space_group": "F-43m", "property": "Bader charges", "method": {"name": "r²SCAN, with Bader's analysis of the density", "program": "our DFT code", "known_error": "In our tests on over 100 crystals, our DFT code's and VASP's mean charges of an element differed by 0.01 e in the median, and by about 0.3 e at most, in perchlorates, where our DFT code's match a calculation with all the electrons."}, "notes": ["A Bader charge is not an oxidation state: in a salt it's usually smaller, and in an alloy it also counts how the atoms share the space.", "Our own script averages the atoms' charges, and gives any maximum of the density on a bond between two like atoms of a non-metal or metalloid to those atoms.", "Electrons between the atoms, as in an electride, count as an atom's unless the density has a maximum there.", "The values leave out spin–orbit coupling."], "structure": {"cell": {"a": 7.93}, "sites": [["Y", "4a", 0, 0, 0], ["Au", "16e", 0.6251, 0.6251, 0.6251], ["Sb", "4c", 0.25, 0.25, 0.25]], "relaxed_in": "r²SCAN", "starting_structure": "a calculated one from the Alexandria database"}, "values": {"mean_charges_e": {"Y": 1.89, "Au": -0.42, "Sb": -0.22}, "mean_basin_volumes_Å3": {"Y": 15.7, "Au": 20.6, "Sb": 26.6}}, "ground_state": {"method": "r²SCAN", "program": "our DFT code", "energy_above_hull_meV_per_atom": 121, "magnetic_order": "none"}, "notes_on_the_results": {"notes": ["The remaining notes are on the crystal's structure and ground state.", "Spin–orbit coupling takes the ground state's density of states at the Fermi level from 0.14 to 0.18 per eV per atom."]}, "run_times": {"this_property": ["Our DFT code, r²SCAN single point with Bader charges (6 atoms, 9×9×9 k-mesh): 18 s on 4 vCPUs (Intel Xeon)."]}}